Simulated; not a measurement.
{"material": "amorphous SiO₂/largely crystalline HfO₂ with an oxide layer of 75% Ga and 25% Nd", "family": "dipole layers between amorphous silica and largely crystalline hafnia", "design": {"dopant": "Ga", "codopant": "Nd", "share": 25}, "added_cations_1e14_per_cm2": {"Ga": 5.44, "Nd": 1.81}, "method": "Learned potentials made this structure. NEP89 quenched the two films, and PET-MAD relaxed them, and then, with every mass set to 25 u, melted the middle of the stack at 5000 K, held it at 3200 K for 4.5 ps, cooled it to 1400 K in 9 ps and then to 100 K, and relaxed it. r²SCAN in our DFT code at 500 eV (PAW, Γ point, dipole correction) then relaxed it for up to 12 steps, towards 0.12 eV/Å. Atoms tagged 0 stayed where the potentials put them, and those tagged 2 moved as one body. The undoped stacks' and crystalline oxides' values were calculated beforehand in our DFT code, with the same PAW files. A threshold shift is the vacuum step of a blank, which is the same stack with a layer of HfO₂, less this stack's. The learned potential is poor for open 4f shells, so it melted La in place of Nd, and only the DFT relaxation tells the two apart. There Nd is trivalent, with its 4f electrons held in the core, so their levels are left out of the gap.", "check_against_measurements": "This method missed its check: for six elements, differences between mean shifts were 0.32 V off, where 0.25 was allowed and predicting no change gives 0.44. That supports a large change's direction, and not its size. The other quantities are unchecked. No measured shift was compared for Ga. No measured shift was compared for Nd.", "limits": "There is no silicon channel, gate metal or fixed charge, and the layer was put at the interface by hand. The potentials have no explicit long-range electrostatics. PET-MAD's energies favour large dipoles more than r²SCAN's do, so it probably exaggerates differences between layers. The slab's free faces can set its gap. The melt's height is fixed by an assumed volume for each oxide, which the added thickness mostly repeats.", "note": "This is one small glass. Its step scatters from glass to glass by 0.6 to 1.2 V, depending on the layer, so only the mean of many is a prediction. A state's shares are as our DFT code divides it among the atoms, and another division would give other shares.", "caution": "Some of these results are doubtful; see the notes after them.", "zero_of_the_shifts": "The blank only adds HfO₂ to HfO₂, which should shift nothing, yet its vacuum step lies 0.26 ± 0.05 V from that of the stack with no layer, for an unknown cause. So the zero of these shifts is unsure by about that much, and those from the blank were mostly more negative than the measured ones. This layer's mean shift is negative from the blank and positive from the stack with no layer, so the calculation doesn't show which way it moves a threshold.", "threshold_shift_of_all_cells_V": {"mean": -0.177, "standard_error": 0.075, "cells": 128, "mean_from_the_stack_with_no_layer": 0.088}, "r2SCAN": {"vacuum_step_hafnia_less_silica_eV": -0.571, "slab_gap_eV": 3.711, "highest_filled_state_shares": {"O": 0.94, "Si": 0.0, "Hf": 0.03, "Nd": 0.01, "Ga": 0.01}, "lowest_empty_state_shares": {"O": 0.6, "Si": 0.05, "Hf": 0.08, "Nd": 0.03, "Ga": 0.24}, "threshold_shift_V": -1.428, "largest_force_left_eV_per_angstrom": 0.673, "dopants": {"Ga": {"effective_coordination_number": 4.19, "oxygen_bond_angstrom": 1.898, "share_of_its_oxygens_on_Si": 0.05, "share_of_its_oxygens_on_Hf": 0.84}, "Nd": {"effective_coordination_number": 4.37, "oxygen_bond_angstrom": 2.357, "share_of_its_oxygens_on_Si": 0.1, "share_of_its_oxygens_on_Hf": 0.8}}, "Si_O_Si_bridges": 47, "oxygens_on_one_Si": 2, "O_O_bonds": 0}, "HSE06_on_that_structure": {"vacuum_step_hafnia_less_silica_eV": -0.632, "slab_gap_eV": 4.778}, "structure_from_the_learned_potentials": {"cell_angstrom": [10.5, 10.5, 29.0], "elements": "O O O O Si O O Si O O O Si O O Si O O Si O O O O O O O O O O Si O Si O Si O O Si O Si O O O O Si O Si O O Si O O Si Si Si O O Si O O O O O Si Si O Si Si O Si Si Si O O O O O O O O O O O Hf Hf O Hf Hf O O O O O O O O O O O O O Hf O Hf O Hf O O O Hf O O O O Hf O O O O O Hf O Hf O Hf Hf Hf Hf Hf Hf Hf Hf O O O Hf Hf O O Hf O O O Hf O Hf Nd O O O O O O O Ga O Ga Ga O Nd Ga Ga O O Ga O", "tags": "10111101010011110011001101001001100010001001010101010111000000010100100111211111222121211122212122222212121112221111221211211111212212222222111211111111111111111111", "positions_angstrom": [[1.052, 1.924, 10.01], [8.316, 8.392, 5.57], [4.798, 3.95, 11.896], [1.321, 0.369, 12.122], [1.144, 1.918, 11.626], [8.718, 4.734, 12.383], [6.318, 6.711, 5.392], [4.018, 2.512, 11.968], [1.421, 1.264, 5.646], [6.618, 0.466, 10.494], [6.534, 1.057, 6.071], [5.37, 5.598, 6.084], [4.641, 9.298, 10.418], [4.408, 5.054, 9.632], [8.856, 8.763, 11.529], [10.359, 2.628, 12.276], [9.181, 1.003, 5.712], [1.27, 0.757, 8.943], [8.538, 10.204, 12.161], [7.826, 2.277, 11.864], [0.269, 9.429, 5.846], [5.67, 9.144, 5.878], [8.217, 7.45, 12.261], [3.272, 7.392, 9.314], [2.613, 5.385, 7.687], [6.668, 5.597, 11.059], [7.86, 4.992, 8.248], [8.038, 2.604, 7.428], [5.085, 5.337, 11.073], [3.978, 0.631, 5.847], [2.709, 4.539, 6.302], [9.122, 6.163, 10.208], [3.748, 7.995, 10.754], [3.137, 3.019, 6.6], [5.168, 0.045, 8.144], [8.206, 8.943, 8.471], [1.328, 9.84, 9.721], [0.126, 0.5, 6.229], [1.202, 4.577, 5.71], [2.591, 0.856, 8.016], [2.429, 2.807, 11.984], [9.595, 8.329, 7.892], [6.825, 8.054, 6.153], [4.441, 6.766, 11.582], [2.78, 1.459, 6.515], [4.315, 1.444, 10.725], [8.992, 4.563, 5.908], [8.16, 6.008, 11.526], [10.44, 6.802, 5.918], [6.413, 0.53, 13.301], [10.389, 5.257, 6.391], [1.269, 9.463, 11.292], [3.793, 6.082, 8.527], [10.459, 8.604, 11.626], [9.302, 3.626, 10.054], [7.28, 0.741, 11.984], [3.939, 5.173, 5.415], [8.042, 10.459, 7.905], [7.034, 8.044, 7.782], [0.086, 0.824, 7.842], [4.993, 6.322, 7.484], [9.786, 8.22, 6.277], [7.77, 4.099, 6.898], [8.233, 8.811, 10.046], [9.235, 4.966, 9.117], [5.154, 0.228, 9.845], [6.305, 4.276, 6.24], [5.329, 0.082, 6.521], [9.033, 3.309, 11.635], [7.97, 1.132, 6.793], [10.423, 5.112, 8.025], [2.519, 8.515, 11.684], [7.57, 1.911, 18.076], [8.931, 0.537, 16.176], [5.712, 7.044, 23.554], [9.488, 4.942, 18.06], [9.872, 3.5, 20.057], [1.319, 1.093, 15.084], [4.573, 3.474, 19.854], [6.644, 2.864, 15.408], [8.475, 1.792, 21.792], [1.755, 8.789, 23.18], [4.341, 0.041, 22.081], [6.482, 5.495, 17.228], [9.588, 3.542, 22.081], [5.769, 5.338, 19.31], [5.753, 5.287, 21.598], [9.258, 3.598, 15.586], [1.987, 9.03, 18.053], [9.758, 7.004, 19.983], [8.154, 7.038, 23.606], [2.902, 0.04, 23.605], [3.226, 5.291, 21.793], [4.597, 6.995, 19.964], [0.461, 7.042, 23.552], [7.001, 7.13, 19.098], [5.712, 3.54, 23.556], [0.504, 8.788, 21.595], [2.902, 3.54, 23.608], [1.754, 5.29, 23.18], [8.153, 0.04, 23.604], [7.007, 8.789, 23.182], [1.843, 7.043, 19.878], [1.755, 1.788, 23.18], [4.603, 0.077, 19.907], [0.503, 5.291, 21.594], [7.209, 0.107, 19.835], [0.406, 8.551, 19.407], [10.014, 10.354, 19.87], [3.225, 1.792, 21.792], [8.477, 8.79, 21.791], [8.474, 5.291, 21.79], [0.05, 5.218, 16.219], [1.186, 3.559, 16.666], [4.766, 1.761, 17.928], [6.475, 7.884, 15.814], [8.153, 3.542, 23.608], [5.753, 1.782, 21.598], [3.196, 7.132, 18.392], [0.502, 1.781, 21.596], [3.266, 3.306, 18.08], [3.848, 0.112, 16.013], [7.005, 1.788, 23.182], [6.043, 8.917, 19.502], [10.378, 2.025, 16.122], [0.489, 5.403, 19.462], [6.047, 1.879, 19.508], [7.807, 7.413, 17.216], [4.34, 3.541, 22.084], [3.563, 0.017, 18.067], [2.902, 7.04, 23.606], [5.753, 8.788, 21.598], [10.106, 1.839, 18.146], [9.591, 0.041, 22.079], [7.005, 5.29, 23.182], [3.225, 8.79, 21.791], [0.462, 3.542, 23.55], [4.34, 7.042, 22.082], [5.712, 0.041, 23.554], [0.461, 0.04, 23.552], [9.576, 8.629, 17.789], [8.689, 0.126, 18.284], [7.066, 3.796, 19.584], [9.591, 7.041, 22.079], [1.609, 8.263, 15.68], [1.177, 6.333, 17.614], [1.807, 3.82, 19.411], [4.552, 8.72, 18.147], [4.002, 5.239, 18.124], [7.114, 9.43, 17.675], [8.631, 6.083, 15.847], [0.777, 6.528, 14.916], [5.043, 3.501, 14.796], [2.245, 1.433, 18.66], [8.64, 3.382, 18.656], [0.789, 2.172, 19.639], [4.236, 2.151, 13.597], [6.595, 0.428, 15.565], [5.247, 6.548, 15.876], [3.058, 1.541, 15.129], [3.646, 3.125, 15.944], [3.535, 7.139, 16.221], [7.491, 4.549, 15.719], [5.705, 5.211, 14.675]]}, "structure_after_r2SCAN": {"cell_angstrom": [10.5, 10.5, 29.0], "elements": "O O O O Si O O Si O O O Si O O Si O O Si O O O O O O O O O O Si O Si O Si O O Si O Si O O O O Si O Si O O Si O O Si Si Si O O Si O O O O O Si Si O Si Si O Si Si Si O O O O O O O O O O O Hf Hf O Hf Hf O O O O O O O O O O O O O Hf O Hf O Hf O O O Hf O O O O Hf O O O O O Hf O Hf O Hf Hf Hf Hf Hf Hf Hf Hf O O O Hf Hf O O Hf O O O Hf O Hf Nd O O O O O O O Ga O Ga Ga O Nd Ga Ga O O Ga O", "tags": "10111101010011110011001101001001100010001001010101010111000000010100100111211111222121211122212122222212121112221111221211211111212212222222111211111111111111111111", "positions_angstrom": [[1.018, 1.926, 9.994], [8.316, 8.392, 5.57], [4.815, 3.997, 11.8], [1.274, 0.347, 12.054], [1.168, 1.903, 11.601], [8.723, 4.731, 12.379], [6.318, 6.711, 5.392], [4.077, 2.538, 11.789], [1.421, 1.264, 5.646], [6.678, 0.497, 10.396], [6.534, 1.057, 6.071], [5.37, 5.598, 6.084], [4.682, 9.336, 10.415], [4.43, 5.075, 9.614], [8.899, 8.746, 11.486], [10.411, 2.64, 12.301], [9.181, 1.003, 5.712], [1.27, 0.757, 8.943], [8.69, 10.252, 12.006], [7.868, 2.27, 11.841], [0.269, 9.429, 5.846], [5.67, 9.144, 5.878], [8.248, 7.463, 12.254], [3.299, 7.412, 9.302], [2.613, 5.385, 7.687], [6.714, 5.627, 10.999], [7.86, 4.992, 8.248], [8.038, 2.604, 7.428], [5.133, 5.392, 11.033], [3.978, 0.631, 5.847], [2.709, 4.539, 6.302], [9.154, 6.158, 10.206], [3.789, 8.035, 10.73], [3.137, 3.019, 6.6], [5.168, 0.045, 8.144], [8.206, 8.943, 8.471], [1.354, 9.823, 9.675], [0.126, 0.5, 6.229], [1.202, 4.577, 5.71], [2.591, 0.856, 8.016], [2.485, 2.758, 11.92], [9.595, 8.329, 7.892], [6.825, 8.054, 6.153], [4.501, 6.817, 11.551], [2.78, 1.459, 6.515], [4.349, 1.509, 10.529], [8.992, 4.563, 5.908], [8.187, 6.024, 11.522], [10.44, 6.802, 5.918], [6.478, 0.354, 13.134], [10.389, 5.257, 6.391], [1.278, 9.437, 11.243], [3.793, 6.082, 8.527], [10.496, 8.528, 11.516], [9.326, 3.63, 10.057], [7.361, 0.712, 11.881], [3.939, 5.173, 5.415], [8.042, 10.459, 7.905], [7.034, 8.044, 7.782], [0.086, 0.824, 7.842], [4.993, 6.322, 7.484], [9.786, 8.22, 6.277], [7.77, 4.099, 6.898], [8.195, 8.757, 10.034], [9.235, 4.966, 9.117], [5.199, 0.246, 9.801], [6.305, 4.276, 6.24], [5.329, 0.082, 6.521], [9.065, 3.309, 11.637], [7.97, 1.132, 6.793], [10.423, 5.112, 8.025], [2.566, 8.556, 11.669], [8.322, 1.85, 17.484], [9.397, 0.479, 15.511], [6.489, 6.985, 22.947], [10.196, 4.916, 17.404], [10.575, 3.374, 19.402], [1.83, 0.716, 14.728], [5.356, 3.357, 19.319], [7.033, 2.87, 14.899], [9.251, 1.734, 21.185], [2.531, 8.73, 22.573], [5.118, -0.018, 21.474], [7.118, 5.566, 16.587], [10.365, 3.484, 21.474], [6.562, 5.37, 18.694], [6.53, 5.228, 20.991], [9.57, 3.607, 15.095], [2.672, 8.971, 17.495], [10.474, 6.96, 19.372], [8.931, 6.98, 22.999], [3.679, -0.019, 22.998], [4.002, 5.232, 21.186], [5.342, 6.952, 19.365], [1.238, 6.983, 22.945], [7.759, 7.098, 18.469], [6.489, 3.481, 22.949], [1.281, 8.73, 20.988], [3.679, 3.481, 23.001], [2.531, 5.231, 22.573], [8.93, -0.019, 22.997], [7.783, 8.73, 22.574], [2.541, 6.978, 19.242], [2.531, 1.729, 22.573], [5.384, -0.009, 19.349], [1.279, 5.232, 20.987], [8.017, 0.032, 19.238], [1.114, 8.502, 18.817], [10.84, 10.411, 19.205], [4.002, 1.733, 21.185], [9.253, 8.731, 21.184], [9.251, 5.232, 21.183], [0.617, 5.275, 15.493], [1.611, 3.558, 15.282], [5.604, 1.561, 17.368], [7.047, 7.935, 15.188], [8.93, 3.483, 23.001], [6.529, 1.723, 20.991], [3.885, 7.035, 17.764], [1.279, 1.722, 20.989], [4.148, 3.199, 17.73], [4.396, 0.034, 15.56], [7.782, 1.73, 22.575], [6.776, 8.859, 18.906], [10.813, 1.994, 15.333], [1.181, 5.355, 18.796], [6.87, 1.785, 18.943], [8.435, 7.427, 16.509], [5.116, 3.483, 21.477], [4.248, -0.098, 17.575], [3.679, 6.981, 22.999], [6.53, 8.729, 20.991], [10.862, 1.806, 17.337], [10.368, -0.018, 21.472], [7.782, 5.231, 22.575], [4.002, 8.731, 21.184], [1.239, 3.483, 22.943], [5.117, 6.983, 21.474], [6.489, -0.018, 22.947], [1.238, -0.018, 22.945], [10.293, 8.622, 17.161], [9.438, 0.063, 17.616], [7.79, 3.772, 18.906], [10.368, 6.982, 21.472], [2.259, 8.462, 15.146], [1.869, 6.188, 17.001], [2.442, 3.739, 18.602], [5.254, 8.633, 17.567], [4.757, 5.168, 17.585], [7.786, 9.414, 17.087], [9.185, 6.128, 15.154], [1.253, 6.778, 14.344], [5.428, 3.501, 14.362], [3.008, 1.357, 18.195], [9.357, 3.366, 17.96], [1.428, 2.025, 18.974], [4.492, 2.108, 13.312], [7.02, 0.532, 15.329], [5.811, 6.632, 15.22], [3.471, 1.476, 14.831], [4.188, 3.019, 15.662], [4.12, 7.152, 15.641], [7.968, 4.559, 15.105], [6.12, 5.197, 14.101]]}, "notes_on_the_results": {"known_limit": "Where our DFT code holds a lanthanide's 4f shell in the core, it uses pslibrary's PAW files with an added f projector. That projector was set by agreement with VASP, so a repeat in VASP isn't wholly independent. "}, "run_times": ["melt and quench of 2 cells with the learned potential PET-MAD, 64 runs (164 atoms): 2,640 to 5,559 s each on 4 vCPUs (AMD EPYC, Intel Xeon).", "r²SCAN relaxation in our DFT code, 128 runs (164 atoms): 117 to 1,167 s each on 16 vCPUs (AMD EPYC, Intel Xeon).", "HSE06 single point in our DFT code, 4 runs (164 atoms): 481 to 775 s each on 16 vCPUs (AMD EPYC, Intel Xeon)."]}